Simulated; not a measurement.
{"formula": "Sr3LaCo2O8", "space_group": "Cm", "property": "magnetic ground state among collinear orders", "method": {"name": "r²SCAN+U (U = 2.3 eV on Co)", "program": "dft", "known_error": "On oxides and halides with a U in our tests, it told rightly whether a magnet has a net moment or is an antiferromagnet in 158 of 184, missed measured ordered moments by 0.3 μB on average, and gave an order to 10 of 11 that really have none. Its competing phases and elements may have used one too. Put on one zero, their energies agreed within 0.13 meV per atom in nine of ten, but about one magnetic run in fifty ended in another state."}, "notes": ["The moments are spins alone, and a site's is that within a sphere whose radius is about 0.4 of its atom's shortest bond.", "A label such as Co2 counts that element's sites, in the structure's order.", "The crystal's structure is within 0.1 Å of space group Amm2.", "In our tests on oxides, the gap in r²SCAN with a U missed measured ones by 0.5 eV on average, and was about as often too wide as too narrow.", "With a U, an order of the d orbitals can distort a crystal far more than it really does."], "caution": "Some of these results are doubtful; see the notes after them.", "structure": {"cell": {"a": 12.52, "b": 5.41, "c": 5.368, "beta": 90.03}, "sites": [["Sr", "2a", 0, 0, 0], ["Sr", "2a", 0.2135, 0, 0.4996], ["Sr", "2a", 0.4974, 0, 0.4985], ["La", "2a", 0.7159, 0, 0.9978], ["Co", "2a", 0.3586, 0, 0.9995], ["Co", "2a", 0.8585, 0, 0.4996], ["O", "2a", 0.0116, 0, 0.4974], ["O", "2a", 0.1946, 0, 0.9984], ["O", "2a", 0.5277, 0, 0], ["O", "2a", 0.6997, 0, 0.5016], ["O", "4b", 0.3541, 0.256, 0.2484], ["O", "4b", 0.3556, 0.2558, 0.7499]], "relaxed_in": "r²SCAN+U (U = 2.3 eV on Co)", "starting_structure": "a calculated one from the Materials Project"}, "values": {"magnetic_order": "antiferromagnetic", "kind_of_order_is_decided_in_this_method": false, "net_moment_μB_per_formula_unit": 0.0, "site_moments_μB": {"Co2": [1.42, -1.42], "Co1": [2.84, -2.84], "O1": [0.05, -0.05], "O4": [0.04, -0.04], "O2": [0.09, -0.09], "O3": [0.08, -0.08], "O5": [0.08, -0.08], "O6": [0.08, -0.08]}, "list_of_orders": [{"order": "the ground state's order (spins opposed in none of the Co1–Co2 pairs at 3.81 Å, all at 6.81 Å and all of the Co2–Co2 pairs at 6.82 Å)", "energy_meV_per_magnetic_atom": -1.9}, {"order": "parallel spins", "energy_meV_per_magnetic_atom": 0}, {"order": "spins opposed in 1/4 of the Co1–Co2 pairs at 3.81 Å, 3/4 at 6.81 Å and 3/4 of the Co2–Co2 pairs at 6.82 Å", "energy_meV_per_magnetic_atom": 18.8}, {"order": "spins opposed in all of the Co1–Co2 pairs at 3.81 Å, none at 6.81 Å and all of the Co2–Co2 pairs at 6.82 Å", "energy_meV_per_magnetic_atom": 133}]}, "measured": ["Measured on La0.5Sr1.5CoO4 (alloy, K2NiF4 type, I4/mmm): saturation moment per atom 0.071 μB (0 K).", "Measured on La0.5Sr1.5CoO4 (alloy, K2NiF4 type, I4/mmm): saturation moment per atom 0.071 μB (extrapolated to 0 K, vibrating sample magnetometer)."], "ground_state": {"method": "r²SCAN+U", "program": "dft", "energy_above_hull_meV_per_atom": 0}, "notes_on_the_results": {"notes": ["By their coarse meshes of k-points, the list's energies can be several meV off.", "The crystal's relaxation began in space group Amm2 with 14 atoms in the primitive cell, and didn't keep that symmetry.", "Spins are parallel out to 5.41 Å, and opposed in all of the Co1–Co2 pairs at 6.81 Å and in all of the Co1–Co1 pairs at 6.82 Å. The spins form alternating (100) layers, 6.3 Å apart. The pairs that O bridges at over 140° are Co–O–Co at 3.81 Å (176 to 177°), all parallel.", "This is the lowest state found from 19 collinear starts. The list's distances and energies, per Co, are from rougher runs with fewer k-points, on the structure relaxed from parallel spins. With the two compared states relaxed and with the full k-points, this state lies 1.9 meV per Co below parallel spins. The list leaves out further states, from +36 up.", "The electrons with a U may settle in several states, and this is the lowest that a search found in this cell. The orbitals with a U have less symmetry than the starting structure, and the atoms were free to follow. A run that starts from free atoms' orbitals, with high parallel spins, ends instead in a metal. That lies 45 meV per atom above the lowest state that a search of the orbitals finds, with both on a starting guess that a learned potential had relaxed and DFT hadn't."]}}